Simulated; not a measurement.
{"formula": "AgCuZnSiTe4", "space_group": "I-4", "property": "point defect", "of": {"defect": "Zn vacancy"}, "method": {"name": "r²SCAN+rVV10 supercell at one k-point, searched from several starting structures in PBEsol, corrected for its size, and set against HSE06's band edges", "program": "VASP 6.6.1, with our DFT code for the band edges and the permittivity, and pydefect 0.10.1 for the correction", "known_error": "This sort of defect wasn't checked systematically, but donors' levels deeper than 0.1 eV were 0.4 eV from measured ones on average, and anion vacancies' 0.6 eV; formation energies were 0.5 eV off for Schottky and Frenkel pairs, nearly all in halides, and a like calculation of neutral oxygen vacancies was 0.8 eV off."}, "notes": ["At a charge of 0 or above, the vacancy's holes can bond the anions around it in many ways. So further starting structures brought those anions together, or moved one towards the empty site. The most promising new structures, if any, were also relaxed in r²SCAN+rVV10, and count where it finds them clearly lower. A still lower one isn't ruled out.", "The remaining notes are on the crystal's structure and ground state.", "The ground state's two gaps alone don't show whether spin–orbit coupling has inverted the bands.", "r²SCAN+rVV10 puts Cu's and Ag's filled d levels too high, so such a compound's gap is typically 0.6 to 1.1 eV too narrow, and can close.", "With spin–orbit coupling a gap in r²SCAN+rVV10 is usually too narrow, unless the bands are inverted, so it needn't be nearer the real one than the gap without."], "caution": "Some of these results are doubtful; see the notes after them.", "structure": {"cell": {"a": 6.038, "c": 12.176}, "sites": [["Ag", "2a", 0, 0, 0], ["Cu", "2b", 0, 0, 0.5], ["Zn", "2c", 0, 0.5, 0.25], ["Si", "2d", 0, 0.5, 0.75], ["Te", "8g", 0.228, 0.2461, 0.6266]], "relaxed_in": "r²SCAN+rVV10", "starting_structure": "a calculated one from the Open Quantum Materials Database"}, "values": {"host_band_gap_eV": 0.98, "stable_charges": [0, -1, -2], "further_charges_may_be_stable": true, "transition_levels": [{"charges": "0/-1", "above_valence_band_eV": null, "below_conduction_band_eV": null}, {"charges": "-1/-2", "above_valence_band_eV": 0.15, "below_conduction_band_eV": 0.83}], "formation_energy_with_fermi_level_at_valence_band_top_eV": {"0": null, "-1": 1.02, "-2": 1.17}, "formation_energy_with_fermi_level_in_mid_gap_eV": 0.19, "growth_for_these_energies": {"favours_the_defect": "most", "chemical_potentials_from_elements_at_0_K_eV": {"Zn": -1.06}, "in_equilibrium_with": ["the phases into which the crystal would decompose, in its place", "solid Si₂Te₃ from our own calculations", "solid SiTe₂ (structure by analogy)", "solid ZnTe from the Materials Project"]}, "unpaired_electrons": {"-1": 1, "-2": 0}}, "ground_state": {"method": "r²SCAN+rVV10", "program": "our DFT code", "energy_above_hull_meV_per_atom": 28, "magnetic_order": "none"}, "notes_on_the_results": {"notes": ["Charges from +2 to −2 were calculated, in a supercell of 48 atoms whose images lie 11.3 Å apart. There, at one mean-value k-point, away from Γ, VASP relaxed 19 defect structures with PBEsol, and then, with r²SCAN+rVV10, the best at each charge that the defect held. A relaxation stops, often at its first step in the second functional, once it is predicted to gain under 4 meV more in the first or 8 meV in the second, and that gain is counted. One that runs out of steps may have up to 50 meV left. The size correction (after Kumagai and Oba) uses a static permittivity of 11.1 to 11.9 by axis, from our DFT code's perturbation theory with r²SCAN. That functional gives this crystal a direct gap of only 0.48 eV, so the permittivity is a rough one, from a coarse k-mesh that avoids the points of high symmetry.", "Aligned by the mean electrostatic potential, HSE06's valence-band top lies 0.36 eV below r²SCAN+rVV10's, and its conduction-band bottom 0.16 eV above r²SCAN+rVV10's, whose gap is 0.46 eV with the supercell's settings. These values leave out spin–orbit coupling, which narrows the ground state's gap by 0.17 eV. Unless it is said below, a deep level stays put while those edges move, so its depth changes by that edge's shift.", "The level (0/−1) isn't given: a further hole may well be held like the one before it, but this method can't show how deeply. It isn't known whether the defect can turn positive. At a charge of −1 the hole has a wide orbital made of the band's own states, so that hole's energy is counted from the valence-band top, and moves with it from r²SCAN to HSE06.", "At a charge of −2, its 4 nearest Te (at first 2.68 Å away) move about 0.15 Å inwards. At a charge of −1, with one unpaired electron, its 4 nearest Te (at first 2.68 Å away) move about 0.15 Å inwards.", "These energies put the crystal 28 meV per atom above its competing phases of other formulas, which is within the functional's error, so it is taken as level with them, which narrows the chemical potentials' range or fixes them.", "The following capture's numbers are only for information, and aren't settled, since a carrier has a wide orbital, which so small a cell confines. At a charge of −1 the defect can capture an electron from the conduction-band bottom, which frees 0.83 eV. The atoms then move, by 1.1 amu^½ Å in mass-weighted distance, and give 0.05 eV to phonons, so the emission peaks at 0.78 eV. Of that relaxation, 0.03 eV is the correction for the cell's size, mostly for the ions' polarisation beyond it. The motion and its forces are only those within the cell. They relax too little within the cell for the phonons' energy to be told from noise, but by a classical estimate the band is 0.12 eV wide at half its height at 300 K. As it came, that energy is 23 meV, for a Huang–Rhys factor of 2.0, which is only for information. The two states' parabolas cross 3.2 eV up, which is the classical barrier to capture without light. Any error in HSE06's gap passes into these energies.", "These further numbers aren't settled. By r²SCAN+rVV10's own states, at +1, 0, −1 and −2, (0/−1) lies 0.14 eV inside the valence band. A carrier in a wide orbital is counted from its band edge there, and moves with it from r²SCAN to HSE06. The energy of so spread a hole depends on the cell. At its one k-point, the perfect crystal's highest filled level lies 0.31 eV below the valence-band top.", "With the Fermi level at the conduction-band bottom, Cu on Zn's site and a distant vacancy of Cu together cost 0.5 eV less, so there this vacancy may turn into such a pair.", "These numbers aren't settled, and are only for information. With the Fermi level at the valence-band top, the formation energy came out at 0.98 eV or less at a charge of 0. A bound isn't a run's energy, but that of the next charge with a weakly bound carrier added.", "With the Fermi level at the valence-band top, the formation energy is 1.61 eV at a charge of +1. By these runs that charge is never stable, and in a larger cell the defect may not keep it.", "With the Fermi level less than 0.40 eV below the conduction-band bottom its energy is below zero, so it would form until it had pushed the Fermi level back."]}, "run_times": {"this_property": ["Our DFT code, r²SCAN single point, 2 runs (8 atoms): 7 s (4×4×4 k-mesh) and 31 s (200 k-points) on 4 vCPUs (Intel Xeon).", "Our DFT code, r²SCAN single point with band energies, 3 runs (8 atoms): from 6 s (5×5×5 k-mesh, bands at 3 k-points) to 46 s (5×5×5 k-mesh, bands at 97 k-points) on 4 vCPUs, summing to 63 s.", "Our DFT code, HSE06 single point with band energies (8 atoms, 75 k-points, bands at 2 k-points): 2.1 min on 16 vCPUs (AMD EPYC).", "Our DFT code, HSE06 single point (8 atoms, 75 k-points): 58 s on 16 vCPUs (AMD EPYC).", "Our DFT code, r²SCAN DFPT permittivity and Born charges with their ground state (8 atoms, 4×4×4 k-mesh): 3.7 min on 16 vCPUs (AMD EPYC).", "Our DFT code, r²SCAN DFPT Γ-point phonons with their ground state (8 atoms, 4×4×4 k-mesh): 13 min on 16 vCPUs (AMD EPYC).", "pydefect, finite-size charge corrections, 17 runs: 2 to 3 s each on 4 vCPUs (AMD EPYC), summing to 39 s.", "Its runs, timed or not, include those on the perfect crystal, and any on an element, but not those behind its hull of competing phases."]}}